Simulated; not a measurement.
{"formula": "SrCaPtAg", "space_group": "F-43m", "property": "orbital make-up of the electronic states", "method": {"name": "r²SCAN, with Löwdin's projections of the states", "program": "our DFT code", "known_error": "In our tests on 61 crystals, our DFT code and VASP agreed within 0.05 eV on a centre and 1 point on a share nine times in ten, but another choice of orbitals often changes a share by 10 to 60% of itself, and typically moves a centre by 0.1 eV, or by 0.3 for an early metal's d and 0.7 for a metal's p."}, "notes": ["Our DFT code projects the states on free atoms' orbitals, made orthogonal by Löwdin's method, and our own script averages over energy, so counts and shares are approximate.", "A shell's centre is the mean energy of the middle 80% of its filled states, over all its element's atoms, and its marks are the means around their 10% and 90% points. Its count includes its share of the bonds, so a formally empty shell has one too.", "Energies are from the Fermi level, and states are counted down to −12 eV. A shell may have gaps between its marks, so its centre is a mean and needn't be a level. Weight in a distant band can pull a mark far out, and the centre too.", "Densities of states are of both spins, and are converged to about 5%, except beside narrow peaks and in dips. Those at the Fermi level are averaged over about 0.1 eV, so beside a steep edge they take in its tail.", "The rest of the states lies in shells that aren't named, such as most elements' outer s, or in no orbital, as between the atoms. Most metals' empty p shells aren't projected on, so their neighbours' counts and shares take in part of that weight.", "The empty d shells of Sr and Ca are projected on for the shares, and not for the counts.", "The d shells of Sr and Ca are wide enough to take in part of the neighbours' states, so their weight at the Fermi level can be too high.", "These states are calculated without spin–orbit coupling, which would split Pt 5d."], "values": {"filled_shells": {"Pt 5d": {"electrons_per_atom": 9.5, "centre_eV": -2.74, "lower_mark_eV": -3.2, "upper_mark_eV": -2.3}, "Ag 4d": {"electrons_per_atom": 9.9, "centre_eV": -5.27, "lower_mark_eV": -5.4, "upper_mark_eV": -5.1}}, "states_at_the_fermi_level_per_eV_per_atom": 0.56, "mean_states_per_eV_per_atom_in_ranges_from_the_fermi_level": {"−1.5 to 0 eV": 0.23, "−0.3 to 0 eV": 0.39, "0 to 0.3 eV": 0.63, "0 to 1.5 eV": 0.59}, "shares_at_the_fermi_level_percent": {"Sr 4d": 38, "Ca 3d": 23, "Pt 5d": 6, "Ag 4d": 1, "the rest": 32}, "states_at_the_fermi_level_per_eV_per_atom_of_its_element": {"Sr 4d": 0.84, "Ca 3d": 0.52, "Pt 5d": 0.13, "Ag 4d": 0.021}}, "structure": {"cell": {"a": 7.326}, "sites": [["Sr", "4a", 0, 0, 0], ["Ca", "4b", 0.5, 0.5, 0.5], ["Pt", "4c", 0.25, 0.25, 0.25], ["Ag", "4d", 0.75, 0.75, 0.75]], "relaxed_in": "r²SCAN", "starting_structure": "a calculated one from the Alexandria database"}, "ground_state": {"method": "r²SCAN", "program": "our DFT code", "energy_above_hull_meV_per_atom": 97, "magnetic_order": "none"}, "notes_on_the_results": {"notes": ["Within 1.5 eV of the Fermi level the density of states, per eV and atom and averaged over about 0.1 eV, is highest (0.66) at +0.70 eV. Within 1.5 eV of the Fermi level it is lowest (0.088) at −1.10 eV."]}, "run_times": {"this_property": ["Our DFT code, r²SCAN single point with density of states, 2 runs (4 atoms, 9×9×9 k-mesh, 16×16×16 k-mesh for the density of states): 31 to 32 s each on 4 vCPUs (Intel Xeon).", "Of these, the runs added for the analysis of the shells (methods run: r²SCAN) used 2.1 vCPU-minutes.", "Of these, the runs added for the analysis of the Fermi level (methods run: r²SCAN) used 2.1 vCPU-minutes.", "A calculation may also rest on runs that weren't added for it."]}}